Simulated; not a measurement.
{"what": "One Ar atom of 50 eV hits Si₀.₅Ge₀.₅(100)-(2×1), with one H on each dimer atom, along the normal, as an ion from a plasma would", "aimed_at": "point 1 of an evenly scattered sequence", "series": "Other records change one of the energy, the projectile, the angle, the aim and the surface.", "method": "Born–Oppenheimer dynamics on r²SCAN forces from plane-wave PAW DFT in VASP, at a cutoff of 400 eV, with the PAW files Si_GW, Ge_d, H_GW and Ar_GW, the Γ point, Gaussian smearing of 0.08 eV and no dipole correction. Our script moved the atoms by velocity Verlet, with a varying time step. The slab was relaxed in r²SCAN, to forces of 0.04 eV/Å, and starts at rest, with no thermal or zero-point motion. The Ar arrives as a neutral atom with 50 eV far from the surface, and stands for an ion that has been neutralised on its way in. The atoms at the slab's back are on weak springs, with friction and a mass of at least 16 daltons, so that they take up the shock as a deep solid would. Atoms over 6.3 Å to the side of the first contact have a weaker friction, which takes up what would have spread sideways, unless the projectile has touched them or they're off their sites. Spin-polarised states are tried as atoms come loose. They're also tried every 70 steps while a bond is broken. From 80 fs on, up to 32 more trials come every four steps while a recoil of B, C, N, O, S, Se, Mo or W that has been torn from its bonds has no moment, or has come back with a high spin (when a lower one is tried), and up to 20 of them every ten steps while a bond is broken and there's no spin. A torn recoil counts as loose. If a trial's state is lower, and the atom or group that gains the moment is loose, that gets the difference back as motion, having been pulled back by too high a state. Otherwise the difference is lost. Whatever comes clear of the slab is taken out of the cell, and its energy is corrected for the rest of its way by calculating it and the slab apart. The run ends 60 fs after the last atom had 1 eV or was on its way out, or at a limit of time or steps. It goes on for up to 510 fs after the hardest collision while a halogen, or a projectile heavier than He, is driven in and most of the energy is potential, since it may then rebound. If a bond has changed, an atom other than H is over 2 Å from its place, or the slab has gained or lost an atom, it's then relaxed with its back held, which is a sudden quench.", "surface": "The slab was cut from the bulk crystal, with 7 atomic layers and an H-capped back. The lowest 2 layers and their H are held. The alloy is one random arrangement, with each layer half Ge and every dimer Si–Ge, whereas Ge gathers at a real face. For this impact it was repeated sideways, to 2 times the area. The cell is Ge₅₆Si₅₆H₄₈, over 245 Å², and 10.6 Å thick. Here only 64 atoms count as its back, and the rest are free.", "known_errors": "This is one trajectory, and no yield or mean. The first collision changes smoothly with the aim and the energy, but what leaves and what damage stays can change wholly with a shift of a few tenths of an Å, as a real surface's vibrations would bring. The surface is undamaged, where one under a plasma is soon disordered. The electrons stay in their ground state, so an ion's neutralisation energy and any heating of the electrons are left out. Along the part of its path that lies no more than 1 Å outside the slab, Lindhard and Scharff's formula puts the projectile's loss to them at 4.0 eV (8% of its energy), which is only a rough guide for so slow an atom. The usual cells' sizes and frictions were tested with the learned potential NEP89 and a ZBL repulsion, on 780 impacts of Ar at 25 to 75 eV on 13 surfaces, against cells of about 800 to 1,500 atoms, which for the amorphous ones were wider but no deeper. The projectile's fate was the same in 97%, and the energy that it kept differed by a mean 0.4% of the impact's. Where either cell lost an atom off its top, both lost as many in about 70%. The counts of broken bonds differed by 28% of their mean. This sort of impact hasn't been checked against measurements.", "doubts": ["Some of these results are doubtful; see the notes after them."], "depths": "Depths count down from the host's top, which is the highest atom of its own elements in the slab at rest, outside any loose molecule, and are negative above that. Bonds are judged by distance.", "first_atoms_near_the_line_of_flight_in_r²SCAN": [{"atom": "H", "depth_Å": -1.45, "off_the_line_by_Å": 0.67, "bonded_to": "1 Ge", "its_shortest_bond_Å": 1.54, "Bader_charge_e": -0.28}, {"atom": "Ge", "depth_Å": 0.0, "off_the_line_by_Å": 1.18, "bonded_to": "2 Ge, 1 Si and 1 H", "its_shortest_bond_Å": 1.54, "Bader_charge_e": 0.21}, {"atom": "Ge", "depth_Å": 1.22, "off_the_line_by_Å": 1.96, "bonded_to": "3 Ge and 1 Si", "its_shortest_bond_Å": 2.39, "Bader_charge_e": -0.14}, {"atom": "Si", "depth_Å": 3.93, "off_the_line_by_Å": 1.56, "bonded_to": "3 Ge and 1 Si", "its_shortest_bond_Å": 2.37, "Bader_charge_e": 0.27}], "outcome_in_r²SCAN": "The Ar is still trapped at the end, and once relaxed lies 2.8 Å beneath the host's top, 2.63 Å from the nearest Si. Knocked off the top: H₂ (stretched, or already in pieces). Once relaxed, atoms of the slab that have moved by over 1 Å: 2 Ge and 3 Si (the deepest began 2.8 Å beneath the host's top). The furthest move is 2.02 Å. Bonds between its remaining atoms that are broken: 2 Si–Si and 2 Ge–Si. New ones: 2 Si–Si and 1 Ge–Si (2.42 to 2.68 Å).", "the_trajectory_in_r²SCAN": {"fs": 531, "steps": 400, "the_projectile's_greatest_depth_Å": 4.41, "its_closest_approaches_Å": {"Ge": 1.71, "H": 1.31, "Si": 1.55}, "falls_to_a_lower_electronic_state": ["0.31 eV at 41 fs, of which 0.30 went back into motion", "0.04 eV at 248 fs", "0.01 eV at 354 fs"], "what_came_clear": [{"what": "H₂ (stretched, or already in pieces)", "through": "the top", "clear_after_fs": 73, "from_depths_Å": [-1.4, -1.4], "kinetic_energy_far_away_eV": 3.38, "degrees_from_the_normal": 69, "cost_of_the_rest_of_its_way_when_taken_out_eV": 0.0, "kinetic_energy_of_spinning_and_vibrating_then_eV": 0.69}], "greatest_kinetic_energy_of_one_of_the_slab's_atoms_eV": {"Si": {"in_the_trajectory": 9.0, "from_a_head-on_collision_of_two_free_atoms": 48.48}, "Ge": {"in_the_trajectory": 8.46, "from_a_head-on_collision_of_two_free_atoms": 45.79}, "H": {"in_the_trajectory": 6.75, "from_a_head-on_collision_of_two_free_atoms": 4.8}}, "where_the_energy_is_at_the_end_eV": {"the_motion_of_all_that_left": 4.07, "the_motion_of_all_that_stayed": 8.17, "potential_energy": 20.63, "taken_up_by_friction": 17.25, "lost_in_changes_of_electronic_state": 0.06, "lost_by_the_total's_error": -0.18}, "some_steps": {"columns": ["fs", "the projectile's depth, Å", "its kinetic energy, eV", "its nearest atom, Å", "the slab's kinetic energy, eV", "the potential energy, eV"], "rows": [[0.8, -4.32, 50.0, "H 2.95", 0.0, 0.0], [5.0, -3.67, 49.88, "H 2.33", 0.0, 0.12], [9.2, -3.02, 49.09, "H 1.78", 0.04, 0.89], [13.4, -2.38, 45.88, "H 1.40", 0.24, 3.91], [17.8, -1.74, 39.49, "H 1.46", 4.19, 6.38], [22.4, -1.13, 35.33, "Ge 1.82", 7.33, 7.38], [26.6, -0.62, 30.66, "Ge 1.71", 7.82, 11.57], [27.4, -0.53, 30.15, "Ge 1.72", 7.97, 11.94], [59.7, 2.33, 23.2, "Si 2.05", 12.17, 14.72], [139.4, 4.01, 0.57, "Ge 2.54", 14.62, 28.19], [292.5, 3.03, 0.81, "Si 2.79", 9.56, 27.29], [521.8, 2.72, 0.16, "Si 2.78", 8.67, 20.27]]}}, "the_hardest_collision": {"about": "The step with the greatest force on the projectile, before anything had left. Its potential energy counts from the slab at rest and the projectile far away, and is a single point in each method on r²SCAN's structures. ", "fs": 26.6, "depth_Å": -0.62, "nearest_atom": "Ge", "distance_Å": 1.71, "r²SCAN_force_eV_per_Å": 24.2, "the_projectile's_kinetic_energy_eV": 30.66, "potential_energy_eV": {"r²SCAN": 11.57, "r²SCAN+rVV10": 11.39, "PBEsol": 10.72, "RPBE": 11.88}, "the_methods'_spread": "1.16 eV, which is 2% of the impact's energy"}, "afterwards": {"about": "The slab was relaxed in r²SCAN to forces of 0.06 eV/Å, which can leave a few tenths of an eV of strain. The lasting energy is that of this slab, and of each atom or group that was taken out, relaxed and at rest, over the untouched slab's and the free projectile's. The other methods' are single points on r²SCAN's structures. One k-point couples the damage to its periodic images, so each method's value includes +0.36 eV, by which a shifted 2×2 mesh changes r²SCAN's on the same structures.", "lasting_energy_eV (negative is downhill)": {"r²SCAN": 9.35, "r²SCAN+rVV10": 9.17, "PBEsol": 8.52, "RPBE": 8.73}, "methods_on_its_sign": "they agree", "starting_places_with_no_like_atom_within_1_Å": "2 Ge, 3 Si and 2 H", "the_projectile's_place": "5.49 -3.53 -2.84", "the_furthest_moves_of_over_1_Å": ["Si from 5.31 -2.42 -2.80 to 6.01 -0.99 -1.56", "Ge from 5.80 -0.23 -0.02 to 4.83 0.85 0.37", "Si from -2.46 2.67 -0.05 to -3.16 3.94 0.00", "Si from 6.62 -3.70 -1.32 to 7.15 -4.75 -0.51", "Ge from -0.75 0.91 0.00 to 0.12 0.15 0.46"]}, "starting_structure": {"about": "36 atoms at and beneath the first contact, relaxed in r²SCAN. All places are in Cartesian Å, with x and y from the aim, and z from the host's top. The line of flight crosses x = y = 0 at z = 3.44.", "cell": [[11.067, 11.067, 0.0], [-11.067, 11.067, 0.0], [0.0, 0.0, 24.6]], "r²SCAN_gap_on_these_k-points_eV": 1.47, "atoms": ["H -0.34 0.57 1.45", "H 5.37 0.11 1.42", "H -5.70 0.11 1.42", "H -0.15 -5.32 1.39", "H -0.15 5.74 1.39", "H 2.34 3.24 1.37", "H -2.81 3.08 1.35", "H -3.18 -2.37 1.34", "H 2.71 -2.47 1.31", "Ge -0.75 0.91 0.00", "Ge -5.27 -0.23 -0.02", "Ge 5.80 -0.23 -0.02", "Si 2.00 3.64 -0.03", "Ge 0.27 5.38 -0.04", "Ge 0.27 -5.69 -0.04", "Si -2.46 2.67 -0.05", "Si -3.53 -1.95 -0.05", "Si 3.05 -2.89 -0.09", "Ge -4.30 1.67 -1.21", "Ge -1.70 -0.97 -1.22", "Ge 3.83 4.58 -1.23", "Si 1.26 -3.87 -1.24", "Ge 1.11 1.83 -1.30", "Si -1.54 4.43 -1.31", "Si -4.45 -3.70 -1.32", "Si 4.00 -1.13 -1.33", "Ge -0.19 -2.42 -2.52", "Si 2.58 0.35 -2.58", "Ge -2.99 0.36 -2.80", "Si -0.25 3.13 -2.80", "Si 1.19 -1.01 -3.93", "Ge -1.62 -3.81 -3.99", "Si 3.91 1.72 -4.02", "Si -1.59 1.75 -4.10", "Ge -4.41 -1.03 -4.17", "Ge -0.20 0.33 -5.37"]}, "notes_on_the_results": {"doubts": ["The run reached its limit of steps at 531 fs, so more might yet have happened."]}, "run_times": ["r²SCAN relaxation in VASP (160 atoms): 742 s on 32 vCPUs (AMD EPYC).", "single points of a free atom or molecule in VASP, in several spin states (r²SCAN), 2 runs (1 to 2 atoms): 32 to 58 s each on 16 vCPUs (AMD EPYC, Intel Xeon).", "a leg of a r²SCAN trajectory in VASP, 14 runs (161 atoms): 4,875 to 8,022 s each on 32 vCPUs (AMD EPYC).", "single points in VASP (r²SCAN, r²SCAN+rVV10, PBEsol, RPBE), 3 runs (159 to 161 atoms): 499 to 1,414 s each on 32 vCPUs (AMD EPYC, Intel Xeon).", "single points of a free atom or molecule in VASP, in several spin states (r²SCAN, r²SCAN+rVV10, PBEsol, RPBE), 2 runs (1 to 2 atoms): 48 to 54 s each on 16 vCPUs (AMD EPYC, Intel Xeon).", "r²SCAN relaxation in VASP, after an impact (159 atoms): 16,194 s on 32 vCPUs (AMD EPYC).", "r²SCAN relaxation in VASP, after an impact (2 atoms): 79 s on 4 vCPUs (Intel Xeon).", "single point in VASP (r²SCAN), 2 runs (159 to 160 atoms): 877 to 3,479 s each on 32 vCPUs (AMD EPYC).", "r²SCAN single point in VASP, with Bader's charges by critic2 (160 atoms): 314 s on 32 vCPUs (AMD EPYC)."]}